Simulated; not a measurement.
{"formula": "C6H5Cl2NaO4S", "space_group": "P2_1/c", "property": "Bader charges", "method": {"name": "r²SCAN+rVV10, with Bader's analysis of the density", "program": "our DFT code", "known_error": "In our tests on over 100 crystals, our DFT code's and VASP's mean charges of an element differed by 0.01 e in the median, and by about 0.3 e at most, in perchlorates, where our DFT code's match a calculation with all the electrons."}, "notes": ["Sites are numbered by element in the order of the structure's list, and are given only where an element's atoms differ by 0.05 e or more.", "A Bader charge is not an oxidation state: in a salt it's usually smaller, and in an alloy it also counts how the atoms share the space.", "Our own script averages the atoms' charges, and gives any maximum of the density on a bond between two like atoms of a non-metal or metalloid to those atoms.", "The remaining notes are on the crystal's structure and ground state.", "The gap in r²SCAN+rVV10 is typically 20 to 30% too narrow, by our tests."], "values": {"mean_charges_e": {"Na": 0.9, "H": 0.31, "C": 0.02, "O": -1.38, "S": 3.46, "Cl": -0.23}, "charges_of_unlike_sites_e": {"H1": 0.63, "H2": 0.62, "H3": 0.13, "H4": 0.08, "H5": 0.08, "C1": -0.14, "C2": 0.04, "C3": 0.08, "C4": 0.05, "C5": 0.03, "C6": 0.02, "O1": -1.27, "O2": -1.42, "O3": -1.42, "O4": -1.42}, "mean_basin_volumes_Å3": {"Na": 8.7, "H": 4.8, "C": 10.6, "O": 18.3, "S": 5.0, "Cl": 29.9}}, "structure": {"cell": {"a": 16.934, "b": 5.42, "c": 10.642, "beta": 105.64}, "sites": [["Na", "4e", 0.0805, 0.1006, 0.2156], ["H", "4e", 0.0661, 0.1537, 0.9218], ["H", "4e", 0.0855, 0.5738, 0.3496], ["H", "4e", 0.2603, 0.6681, 0.7503], ["H", "4e", 0.408, 0.1355, 0.1158], ["H", "4e", 0.4781, 0.1091, 0.8074], ["C", "4e", 0.2534, 0.5332, 0.1156], ["C", "4e", 0.2933, 0.6824, 0.2198], ["C", "4e", 0.296, 0.162, 0.5784], ["C", "4e", 0.3739, 0.6306, 0.2869], ["C", "4e", 0.3766, 0.2117, 0.6466], ["C", "4e", 0.4159, 0.0665, 0.7522], ["O", "4e", 0.05, 0.0706, 0.8373], ["O", "4e", 0.1058, 0.1395, 0.5616], ["O", "4e", 0.1258, 0.6996, 0.6058], ["O", "4e", 0.1395, 0.63, 0.9012], ["S", "4e", 0.1472, 0.5872, 0.04], ["Cl", "4e", 0.2518, 0.1516, 0.9469], ["Cl", "4e", 0.4213, 0.6908, 0.9216]], "relaxed_in": "r²SCAN+rVV10", "starting_structure": "a measured one from the Crystallography Open Database"}, "ground_state": {"method": "r²SCAN+rVV10", "program": "our DFT code", "energy_above_hull_meV_per_atom": 225, "magnetic_order": "none"}, "run_times": {"this_property": ["Our DFT code, r²SCAN+rVV10 single point with Bader charges (76 atoms, 48 k-points): 56 s on 16 vCPUs (AMD EPYC)."]}}